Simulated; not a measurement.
{"formula": "La2InGaO6", "space_group": "P2_1/c", "property": "electronic permittivity and Born charges", "method": {"name": "HSE06 perturbation theory, with the ions held, on the structure from r²SCAN", "program": "dft", "known_error": "In our tests of HSE06 on 19 crystals without moments, the electronic permittivity was typically 2% from the measured one, and at worst 35% too low."}, "notes": ["The indices and the reflectance, at normal incidence, hold well below the gap and above the vibrations, and the polarisability is by Clausius and Mossotti's relation. A single permittivity is a mean over directions, and the single index and the reflectance follow from the mean electronic permittivity. The principal indices are listed lowest first, and the birefringence is their spread.", "Tensors have x along a and y in the plane of a and b, and a Born tensor is that of the atom at its site's listed position, with a row for each direction of the field. An element's sites are numbered in the structure's order.", "The structure's stability wasn't tested in HSE06.", "The remaining notes are on the crystal's structure and ground state.", "The gap in r²SCAN is typically 20 to 30% too narrow, by our tests."], "structure": {"cell": {"a": 5.632, "b": 5.736, "c": 9.779, "beta": 124.8}, "sites": [["La", "4e", 0.2616, 0.0436, 0.7503], ["In", "2a", 0, 0, 0], ["Ga", "2d", 0.5, 0, 0.5], ["O", "4e", 0.1682, 0.0275, 0.2604], ["O", "4e", 0.2652, 0.6973, 0.048], ["O", "4e", 0.3551, 0.216, 0.051]], "relaxed_in": "r²SCAN", "starting_structure": "a calculated one from the Alexandria database"}, "values": {"electronic_permittivity": 4.29, "refractive_index": 2.07, "principal_refractive_indices": [2.057, 2.07, 2.086], "birefringence": 0.029, "reflectance_below_the_gap": 0.122, "electronic_polarisability_Å3_per_formula_unit": 16.2, "electronic_permittivity_tensor": [[4.35, 0, 0.01], [0, 4.29, 0], [0.01, 0, 4.23]], "born_charges_e": [{"site": "La", "mean": 4.15, "tensor": [[4.34, -0.29, 0.01], [-0.12, 4.16, 0.02], [-0.02, -0.01, 3.95]]}, {"site": "In", "mean": 3.33, "tensor": [[3.33, -0.05, 0.04], [-0.11, 3.31, 0.12], [0.12, 0.03, 3.35]]}, {"site": "Ga", "mean": 3.46, "tensor": [[3.44, -0.1, -0.08], [-0.08, 3.45, -0.11], [-0.06, -0.04, 3.48]]}, {"site": "O1", "mean": -2.53, "tensor": [[-2.67, -0.32, -0.07], [-0.29, -2.25, 0.03], [-0.08, 0.01, -2.66]]}, {"site": "O2", "mean": -2.51, "tensor": [[-2.57, 0.11, 0], [0.13, -2.61, 0.11], [0.01, 0.15, -2.35]]}, {"site": "O3", "mean": -2.51, "tensor": [[-2.48, -0.1, 0.07], [-0.12, -2.68, 0.16], [0.06, 0.21, -2.36]]}]}, "ground_state": {"method": "r²SCAN", "program": "dft", "energy_above_hull_meV_per_atom": 24, "magnetic_order": "none"}, "run_times": {"this_property": ["HSE06 single point (20 atoms, 12 k-points): 8 s on 16 vCPUs (AMD EPYC).", "HSE06 DFPT permittivity and Born charges with their ground state (20 atoms, 12 k-points, further k-points of its own for the field's response): 62 s on 16 vCPUs (AMD EPYC).", "Together these used 19 vCPU-minutes."]}}